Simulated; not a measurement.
{"formula": "La4Fe3In16", "space_group": "P4/mmm", "property": "electric field gradients and quadrupole couplings", "method": {"name": "r²SCAN", "program": "dft", "known_error": "In our tests on 74 crystals, none a known magnet or with a U, 83 quadrupole couplings lay typically 10% from the measured ones, but small ones can be far off, and in four salts with nearly degenerate d orbitals Fe's Mössbauer splittings were mostly 1.6 to 3 times too large."}, "notes": ["The gradients are for atoms at rest. Vzz is the tensor's principal value of largest size. A coupling is the size of eQVzz/h, for the isotope's tabulated quadrupole moment Q (Stone, IAEA, INDC(NDS)-0833, 2021). A site's number counts its element's sites in the structure's order.", "Spin–orbit coupling is left out, which can move the gradients at and beside In. In our tests it moved some heavy elements' by next to nothing, and Bi's in Bi₂Se₃ by over half.", "The remaining notes are on the crystal's structure and ground state.", "r²SCAN puts the magnetic metals Cr, Fe and Co too low in energy beside many of their compounds, so one that has been made can seem unstable, most of all where that element is among its competing phases.", "r²SCAN can give a metal moments that are too large, or that the real one lacks, and can choose the wrong order."], "caution": "Some of these results are doubtful; see the notes after them.", "values": {"sites": {"La": {"Vzz_1e21_V_per_m2": -2.46, "asymmetry": 0.95, "isotope": "139La", "quadrupole_coupling_size_MHz": 12.3, "highest_NQR_line_MHz": 2.37}, "Fe1": {"Vzz_1e21_V_per_m2": null}, "Fe2": {"Vzz_1e21_V_per_m2": 2.1, "asymmetry": 0.03}, "In1": {"Vzz_1e21_V_per_m2": -0.84, "asymmetry": 0.16, "Vzz_axis": "along c (towards a neighbouring Fe)", "isotope": "115In", "quadrupole_coupling_size_MHz": 15.7, "highest_NQR_line_MHz": 2.61}, "In2": {"Vzz_1e21_V_per_m2": 11.0, "asymmetry": 0.01, "Vzz_axis": "along c", "isotope": "115In", "quadrupole_coupling_size_MHz": 206, "highest_NQR_line_MHz": 34.3}, "In3": {"Vzz_1e21_V_per_m2": 3.5, "asymmetry": 0.53, "Vzz_axis": "along c", "isotope": "115In", "quadrupole_coupling_size_MHz": 65.3, "highest_NQR_line_MHz": 10.6}, "In4": {"Vzz_1e21_V_per_m2": 17.9, "asymmetry": 0.2, "Vzz_axis": "at right angles to c", "isotope": "115In", "quadrupole_coupling_size_MHz": 334, "highest_NQR_line_MHz": 55.5}}}, "structure": {"cell": {"a": 6.745, "c": 12.462}, "sites": [["La", "4i", 0, 0.5, 0.1927], ["Fe", "1a", 0, 0, 0], ["Fe", "2e", 0, 0.5, 0.5], ["In", "2g", 0, 0, 0.2161], ["In", "2h", 0.5, 0.5, 0.1967], ["In", "4j", 0.2767, 0.2767, 0], ["In", "8r", 0.2508, 0.2508, 0.3826]], "relaxed_in": "r²SCAN", "starting_structure": "a guess, made by putting other elements into a known structure and scaling its cell"}, "ground_state": {"method": "r²SCAN", "program": "dft", "energy_above_hull_meV_per_atom": 55, "magnetic_order": "antiferromagnetic"}, "notes_on_the_results": {"notes": ["In 10²¹ V/m², Vzz comes out as −0.29 (asymmetry 0.00) at Fe1. That isn't given as a value, since it changes much with the k-points.", "At In1, a coarser mesh of k-points changes the gradient by 16%.", "At In3, a coarser mesh of k-points changes the gradient by 12%.", "By Löwdin's projections, In2's p orbital along the axis of Vzz holds 0.56 electrons, and the two across it 0.70 each on average; In3's p orbital along the axis of Vzz holds 0.68 electrons, and the two across it 0.71 each on average; In4's p orbital along the axis of Vzz holds 0.53 electrons, and the two across it 0.77 each on average. These counts move charge from anions to cations, so they compare only between sites with like neighbours, and to about 0.03 electron. In our tests such counts followed large changes of a gradient, but not always those of about 10%.", "At La and Fe2, a coarser mesh of k-points may change the gradient by up to a quarter, or by 0.04 × 10²¹ V/m² where it is small.", "The gradients are those of the magnetic state, whose order, uneven filling of the orbitals or slight distortion can give a site a gradient or an asymmetry that the structure's symmetry forbids. Where it makes a site's atoms differ, the largest is given. Vzz runs from −2.46 to −2.33 at La. An NQR line leaves out the hyperfine field of that order, which would split it.", "Where the asymmetry is near 1, Vzz's sign and axis say little.", "The remaining notes are on the crystal's structure and ground state.", "In its magnetic order, a distortion shifts atoms by up to 0.01 Å, which is averaged out in the structure that is given."]}, "run_times": {"this_property": ["r²SCAN single point with electric field gradients, 2 runs (46 atoms, spin-polarised): 92 s (50 k-points) and 6.7 min (128 k-points) on 16 vCPUs.", "r²SCAN single point (46 atoms, 98 k-points, spin-polarised): 4.9 min on 16 vCPUs (AMD EPYC).", "Together these used 3.5 vCPU-hours."]}}